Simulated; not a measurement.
{"formula": "TlBiOSe", "space_group": "P4/nmm", "property": "band gap", "method": {"name": "HSE06, without phonons or spin–orbit coupling, but for the values that name the coupling", "program": "dft", "known_error": "In our tests on 56 compounds of Tl, Pb or Bi, HSE06 without spin–orbit coupling missed the measured gap by 0.5 eV on average, and was usually too wide."}, "notes": ["HSE06's band edges were sought on its k-mesh, at points where the ground state's bands lie at or near their edges, and where its own levels pointed to a narrower gap. So a place that symmetry doesn't fix is usually taken from those bands, and is only rough.", "The change that spin–orbit coupling makes to the gap is from HSE06 made self-consistent with it.", "In our tests on 16 gaps under 4 eV, HSE06 with the coupling was 0.2 eV narrower than measured on average, and it can be 1 eV narrower in an ionic crystal.", "Coordinates of k are in the reciprocal axes of the conventional cell."], "structure": {"origin_choice": 2, "cell": {"a": 3.863, "c": 12.134}, "sites": [["Tl", "2c", 0.25, 0.25, 0.3914], ["Bi", "2c", 0.25, 0.25, 0.1041], ["O", "2a", 0.75, 0.25, 0], ["Se", "2c", 0.25, 0.25, 0.7455]], "relaxed_in": "r²SCAN+rVV10", "starting_structure": "a calculated one from the Open Quantum Materials Database"}, "values": {"band_gap_eV": 0.82, "gap_type": "indirect", "valence_top_at": "near k = (0.14, 0.14, 0)", "conduction_bottom_at": "Γ", "least_direct_gap_eV": 1.19, "least_direct_gap_at": "near k = (0, 0, 0.22)", "band_gap_with_spin_orbit_eV": 0.62, "least_direct_gap_with_spin_orbit_eV": 0.91}, "ground_state": {"method": "r²SCAN+rVV10", "program": "dft", "energy_above_hull_meV_per_atom": 24, "band_gap_eV": 0.66, "band_gap_with_spin_orbit_eV": 0.47, "magnetic_order": "none"}, "notes_on_the_results": {"notes": ["The coupling changes the ground state's gap by at most a third, and on average narrows its direct gaps by under a third of the least one, so the bands are taken not to be inverted by it.", "The remaining notes are on the crystal's structure and ground state.", "The crystal's relaxation began in space group C2/m with 8 atoms in the primitive cell, and ended within 0.03 Å of the higher symmetry of space group P4/nmm."]}, "run_times": {"this_property": ["HSE06 single point with band energies, 2 runs (8 atoms): 25 s (50 k-points, bands at 10 k-points) and 32 s (98 k-points, bands at 8 k-points) on 16 vCPUs (Intel Xeon).", "HSE06+SOC single point with band energies (8 atoms, 50 k-points, bands at 3 k-points): 2.7 min on 16 vCPUs (Intel Xeon).", "Together these used 58 vCPU-minutes."]}}